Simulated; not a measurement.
{"formula": "Sr4Te3S", "space_group": "P2/c", "property": "electronic permittivity and Born charges", "method": {"name": "HSE06 perturbation theory, with the ions held, on the structure from r²SCAN+rVV10", "program": "dft", "known_error": "In our tests of HSE06 on 19 crystals without moments, the electronic permittivity was typically 2% from the measured one, and at worst 35% too low."}, "notes": ["The indices and the reflectance, at normal incidence, hold well below the gap and above the vibrations, and the polarisability is by Clausius and Mossotti's relation. A single permittivity is a mean over directions, and the single index and the reflectance follow from the mean electronic permittivity. The principal indices are listed lowest first, and the birefringence is their spread.", "Tensors have x along a and y in the plane of a and b, and a Born tensor is that of the atom at its site's listed position, with a row for each direction of the field. An element's sites are numbered in the structure's order.", "The structure's stability wasn't tested in HSE06.", "The values leave out spin–orbit coupling.", "The remaining notes are on the crystal's structure and ground state.", "The gap in r²SCAN+rVV10 is typically 20 to 30% too narrow, by our tests.", "With spin–orbit coupling a gap in r²SCAN+rVV10 is usually too narrow, so it needn't be nearer the real one than the gap without."], "caution": "Some of these results are doubtful; see the notes after them.", "values": {"electronic_permittivity": 5.06, "refractive_index": 2.25, "principal_refractive_indices": [2.249, 2.25, 2.252], "birefringence": 0.003, "reflectance_below_the_gap": 0.148, "electronic_polarisability_Å3_per_formula_unit": 37.9, "electronic_permittivity_tensor": [[5.06, 0, -0.01], [0, 5.06, 0], [-0.01, 0, 5.07]], "born_charges_e": [{"site": "Sr1", "mean": 2.35, "tensor": [[2.39, -0.04, -0.04], [-0.04, 2.31, -0.05], [-0.04, -0.05, 2.35]]}, {"site": "Sr2", "mean": 2.39, "tensor": [[2.36, -0.02, 0.04], [-0.03, 2.43, -0.05], [0.04, -0.05, 2.37]]}, {"site": "Te1", "mean": -2.31, "tensor": [[-2.36, 0, 0.04], [0, -2.27, 0], [0.04, 0, -2.29]]}, {"site": "Te2", "mean": -2.28, "tensor": [[-2.26, 0, -0.06], [0, -2.31, 0], [-0.06, 0, -2.28]]}, {"site": "Te3", "mean": -2.26, "tensor": [[-2.25, 0, 0.02], [0, -2.28, 0], [0.02, 0, -2.27]]}, {"site": "S", "mean": -2.61, "tensor": [[-2.63, 0, -0.01], [0, -2.62, 0], [0, 0, -2.59]]}]}, "structure": {"cell": {"a": 7.985, "b": 9.22, "c": 7.958, "beta": 109.52}, "sites": [["Sr", "4g", 0.2563, 0.1359, 0.0113], ["Sr", "4g", 0.2687, 0.3846, 0.4962], ["Te", "2e", 0, 0.1262, 0.25], ["Te", "2e", 0, 0.6234, 0.25], ["Te", "2f", 0.5, 0.8734, 0.25], ["S", "2f", 0.5, 0.3792, 0.25]], "relaxed_in": "r²SCAN+rVV10", "starting_structure": "a calculated one from the Alexandria database"}, "ground_state": {"method": "r²SCAN+rVV10", "program": "dft", "energy_above_hull_meV_per_atom": 38, "magnetic_order": "none"}, "notes_on_the_results": {"notes": ["Those differ slightly, which adds to the error of any difference between the runs, and can by itself fail a check.", "The field's k-mesh was a little too coarse. So HSE06's response is corrected by two thirds of the change that r²SCAN shows from that mesh to a converged one, since HSE06's electronic permittivity changed by about that share in our tests. Uncorrected, the mean electronic permittivity is 4.95."]}, "run_times": {"this_property": ["HSE06 single point (16 atoms, 8 k-points): 54 s on 16 vCPUs (Intel Xeon).", "HSE06 DFPT permittivity and Born charges with their ground state (16 atoms, 8 k-points): 8.1 min on 32 vCPUs (AMD EPYC).", "r²SCAN DFPT permittivity and Born charges with their ground state (16 atoms, 8 k-points): 45 s on 16 vCPUs (AMD EPYC).", "r²SCAN DFPT permittivity and Born charges with their ground state (16 atoms, 36 k-points, further k-points of its own for the field's response): 1.9 min on 16 vCPUs (Intel Xeon).", "Together these used 5.3 vCPU-hours."]}}